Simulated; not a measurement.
{"formula": "Mg6RhAg", "space_group": "I4/mmm", "property": "electric field gradients and quadrupole couplings", "method": {"name": "r²SCAN", "program": "dft", "known_error": "In our tests on 74 crystals, 83 quadrupole couplings of various elements lay typically 10% from the measured ones, and within 25% four times in five, though small ones can be far off."}, "notes": ["The gradients are for atoms at rest. Vzz is the tensor's principal value of largest size. A coupling is the size of eQVzz/h, for the isotope's tabulated quadrupole moment Q (Stone, IAEA, INDC(NDS)-0833, 2021). A site's number counts its element's sites in the structure's order."], "caution": "Some of these results are doubtful; see the notes after them.", "values": {"sites": {"Mg1": {"Vzz_1e21_V_per_m2": 0.01}, "Mg2": {"Vzz_1e21_V_per_m2": -0.85, "asymmetry": 0.11, "Vzz_axis": "at right angles to c", "isotope": "25Mg", "quadrupole_coupling_size_MHz": 4.09, "highest_NQR_line_MHz": 1.22}, "Rh": {"Vzz_1e21_V_per_m2": -1.68, "asymmetry": 0.0}, "Ag": {"Vzz_1e21_V_per_m2": 6.95, "asymmetry": 0.0}}}, "structure": {"cell": {"a": 4.598, "c": 14.49}, "sites": [["Mg", "4e", 0, 0, 0.2428], ["Mg", "8g", 0, 0.5, 0.1044], ["Rh", "2a", 0, 0, 0], ["Ag", "2b", 0, 0, 0.5]], "relaxed_in": "r²SCAN", "starting_structure": "a calculated one from the Alexandria database"}, "ground_state": {"method": "r²SCAN", "program": "dft", "energy_above_hull_meV_per_atom": 40, "magnetic_order": "none"}, "notes_on_the_results": {"notes": ["At Mg1, a coarser mesh of k-points changes the gradient by 134%.", "At Rh and Ag, a coarser mesh of k-points may change the gradient by up to a quarter, or by 0.04 × 10²¹ V/m² where it is small.", "At Mg1 the asymmetry comes out as 0.00, with Vzz along c, and 25Mg's coupling and highest NQR line as 0.036 and 0.011 MHz. Only Vzz is given as a value, and it shows only that the gradient is near zero, since in a metal so small a one may be mostly the k-mesh's noise."]}, "run_times": {"this_property": ["r²SCAN single point with electric field gradients (8 atoms, 2,700 k-points): 10 s on 16 vCPUs (AMD EPYC).", "r²SCAN single point with electric field gradients (8 atoms, 1,200 k-points): 18 s on 4 vCPUs (AMD EPYC).", "Together these used 3.9 vCPU-minutes."]}}